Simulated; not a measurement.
{"formula": "HfGeAs", "space_group": "P4/nmm", "property": "plasma frequency and Fermi velocity", "method": {"name": "r²SCAN", "program": "The DFT code and BoltzTraP2 26.3.1", "known_error": "In our tests on 28 metals, its plasma frequencies missed the measured ones by 13% in the median and were mostly too high, most of all in the magnets Fe and FeSn, at 1.7 and 2.6 times the measured."}, "notes": ["BoltzTraP2 interpolated the bands from 180 irreducible k-points. The sums over the Fermi surface are at 300 K, without spin–orbit coupling. The plasma frequency is Drude's, unscreened. All electrons are taken to have one mean free path λ, which isn't calculated. Correlations that make electrons heavier are left out."], "values": {"plasma_frequency_eV": 5.21, "rms_fermi_velocity_1e5_m_per_s": 7.84, "resistivity_times_mean_free_path_1e-16_ohm_m2": 15.3, "lowest_plasma_frequency_eV": 2.7, "highest_plasma_frequency_eV": 6.09, "resistivity_times_mean_free_path_along_best_axis_1e-16_ohm_m2": 11.5, "resistivity_times_mean_free_path_along_worst_axis_1e-16_ohm_m2": 46.1}, "structure": {"origin_choice": 2, "cell": {"a": 3.657, "c": 8.279}, "sites": [["Hf", "2c", 0.25, 0.25, 0.2701], ["Ge", "2a", 0.75, 0.25, 0], ["As", "2c", 0.25, 0.25, 0.6172]], "relaxed_in": "r²SCAN", "starting_structure": "a calculated one from the Alexandria database"}, "ground_state": {"method": "r²SCAN", "program": "dft", "energy_above_hull_meV_per_atom": 54, "magnetic_order": "none"}, "notes_on_the_results": {"notes": ["The plasma frequency is 6.09 eV in the ab plane and 2.70 along c, with a root mean square of 5.21. On their own k-mesh, these sums have 0.31 states per eV and atom at the Fermi level.", "The resistivity times λ is 11.5 × 10⁻¹⁶ Ω m² in the ab plane and 46.1 along c, with a harmonic mean of 15.3."]}, "run_times": {"this_property": ["r²SCAN single point with band energies, 3 runs (6 atoms, 384 k-points): from 6 s (bands at 75 k-points) to 21 s (bands at 320 k-points) on 4 vCPUs, summing to 35 s.", "BoltzTraP2, band interpolation and Boltzmann transport, 2 runs (6 atoms, 4 bands): 7 s (75 irreducible k-points) and 8 s (180 irreducible k-points) on 4 vCPUs (AMD EPYC).", "Together these used 3.3 vCPU-minutes."]}}